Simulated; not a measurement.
{"material": "amorphous Al₀.₈Sc₀.₂O₀.₉₁N₀.₃₉ on GaN", "family": "amorphous insulators on GaN and silicon carbide", "design": {"channel": "GaN", "host": "Al", "guest": "Sc", "share": 0.2, "nitrogen": 0.3}, "what": "one cell of amorphous Al₀.₈Sc₀.₂O₀.₉₁N₀.₃₉", "formula": "Al44Sc11N21O51", "method": "Quenched from the melt with the learned potential PET-MAD, which also gave the vibrations, and relaxed with its cell in r²SCAN (our DFT code). The gap with vibrations is from one snapshot, so its difference from the gap at rest is noisy. A gap is at Γ. It passes over one filled level for every 20 anions, and up to as many empty ones that are spread over fewer than ten atoms. The optical permittivity is from r²SCAN in VASP.", "check_against_measurements": {"summary": "Barriers for holes were compared with 18 photoemission values from three groups, mostly of simple oxides on GaN. A change of insulator within one group's values was 0.63 eV off, against 1.03 eV for predicting no change, but among the metal oxides alone it was hardly better than predicting no change. Barriers for electrons failed the same check (1.6 eV off, no better than no change), and oxynitrides, the interface's own dipole and the other properties are unchecked.", "properties": {"barrier for holes": {"bar": "missed, with an error in a change of 0.63 eV, where 0.5 was allowed and predicting no change gives 1.03", "least_change_taken_as_resolved": "0.65 eV"}}, "failed": {"barrier for electrons": "an error in a change of 1.63 eV, against a bar of 0.50 and 1.60 for predicting no change"}}, "known_limit": "Against 12 measured cases on GaN and SiC, ten of this method's conduction edges were within about 0.8 eV, as often high as low. MgO's was about 3 eV too low, and that of an oxide of Al and Ti 1.5 eV too high. So a change in the barrier for electrons between insulators was no better than predicting none.", "caveats": ["By our own rule, a cell is partly crystallised if its cations' strongest Bragg peak is over half a perfect crystal's. Glassy ones have 0.15 to 0.4 of it, and some lie between.", "The hybrid's gaps of these glasses can miss those of real films by about 2 eV either way. Silica's is 9.9 eV against a measured 8.9 (Afanas'ev and Stesmans, 2000), and MgO's barriers on GaN are 2.3 eV for holes and 0.1 for electrons, against a measured 1.2 and 2.8 (Supardan and colleagues, 2019)."], "quench_ps": 13.8, "partly_crystallised": false, "gap_ev": {"r2scan": 3.765, "hse06": 4.247, "dielectric_dependent_pbe0": 5.347, "dielectric_dependent_pbe0_with_vibrations": 5.285}, "cations": {"Al": {"anions_around": 4.091, "median_bond_angstrom": 1.82}, "Sc": {"anions_around": 5.818, "median_bond_angstrom": 2.158}}, "largest_force_left_ev_angstrom": 0.018, "structure_from_learned_potential": {"lattice_angstrom": [[11.53, 0.0, 0.0], [0.0, 11.53, 0.0], [0.0, 0.0, 11.53]], "sites_fractional": [["Al", 0.5743, 0.5459, 0.3312], ["Sc", 0.1446, 0.3739, 0.8728], ["Al", 0.6453, 0.3288, 0.8723], ["O", 0.4457, 0.6206, 0.7539], ["O", 0.2865, 0.3684, 0.3302], ["O", 0.4032, 0.774, 0.6026], ["Al", 0.4104, 0.4864, 0.8203], ["O", 0.1027, 0.5529, 0.9016], ["N", 0.1775, 0.9433, 0.2223], ["O", 0.7892, 0.6676, 0.2181], ["Al", 0.542, 1.0, 0.7613], ["Al", 0.862, 0.792, 0.2584], ["O", 0.7296, 0.8717, 0.0522], ["N", 0.4262, 0.8996, 0.8218], ["Al", 0.4801, 0.7834, 0.3392], ["Al", 0.2025, 0.0414, 0.0856], ["Al", 0.1017, 0.3036, 0.1359], ["O", 0.9544, 0.1035, 0.8292], ["Sc", 0.909, 0.7285, 0.7174], ["O", 0.767, 0.4364, 0.1796], ["Al", 0.9014, 0.2357, 0.7644], ["Al", 0.2575, 0.6581, 0.4257], ["N", 0.2554, 0.4658, 0.7546], ["Al", 0.7968, 0.284, 0.5385], ["N", 0.0515, 0.3504, 0.2746], ["O", 0.7058, 0.5324, 0.406], ["O", 0.1565, 0.7623, 0.4905], ["O", 0.1623, 0.96, 0.7876], ["Sc", 0.6486, 0.7238, 0.1222], ["N", 0.6819, 0.1139, 0.2364], ["N", 0.059, 0.0116, 0.0143], ["Al", 0.8136, 0.0444, 0.3188], ["N", 0.2875, 0.9647, 0.5126], ["Sc", 0.3367, 0.1314, 0.5515], ["O", 0.6168, 0.7069, 0.6011], ["Al", 0.1223, 0.5679, 0.0503], ["O", 0.223, 0.7382, 0.7502], ["N", 0.5464, 0.5848, 0.1769], ["O", 0.5068, 0.1275, 0.8515], ["O", 0.8352, 0.1533, 0.0312], ["O", 0.616, 0.2631, 0.0224], ["Al", 0.7236, 0.1943, 0.108], ["Al", 0.432, 0.9121, 0.544], ["O", 0.5644, 0.4938, 0.5883], ["Sc", 0.7269, 0.5721, 0.5865], ["Al", 0.858, 0.8067, 0.0042], ["Al", 0.0043, 0.4393, 0.6334], ["Al", 0.4115, 0.3474, 0.4126], ["N", 0.6398, 0.2436, 0.5485], ["Al", 0.1578, 0.6008, 0.7611], ["Al", 0.4022, 0.2346, 0.8003], ["Al", 0.9711, 0.1399, 0.9829], ["O", 0.5386, 0.9959, 0.0622], ["O", 0.1989, 0.1806, 0.1632], ["Sc", 0.1567, 0.8823, 0.6262], ["Sc", 0.004, 0.6563, 0.4745], ["O", 0.8769, 0.1783, 0.6231], ["O", 0.5442, 0.8784, 0.4449], ["Al", 0.7003, 0.6072, 0.8935], ["O", 0.6743, 0.4648, 0.9419], ["O", 0.4303, 0.194, 0.3654], ["Al", 0.4518, 0.6383, 0.0413], ["Al", 0.0442, 0.5056, 0.2766], ["O", 0.8114, 0.6524, 0.9988], ["O", 0.8588, 0.4171, 0.5839], ["O", 0.9462, 0.8193, 0.1311], ["Al", 0.0975, 0.0739, 0.3287], ["Al", 0.3767, 0.7589, 0.7539], ["N", 0.3818, 0.3235, 0.5642], ["Al", 0.2149, 0.8862, 0.391], ["Al", 0.1477, 0.3288, 0.3951], ["N", 0.5086, 0.3539, 0.7822], ["O", 0.3116, 0.2834, 0.9185], ["O", 0.5618, 0.8347, 0.2211], ["O", 0.7673, 0.2806, 0.8065], ["Sc", 0.4643, 0.1429, 0.0237], ["O", 0.4988, 0.6473, 0.4125], ["Al", 0.8504, 0.0214, 0.6438], ["O", 0.0146, 0.3418, 0.7555], ["Al", 0.0193, 0.9505, 0.1579], ["Al", 0.2668, 0.7844, 0.1744], ["N", 0.4884, 0.0466, 0.6118], ["Sc", 0.6171, 0.2337, 0.3604], ["Sc", 0.5818, 0.4377, 0.0917], ["O", 0.7893, 0.2987, 0.3836], ["O", 0.1289, 0.3884, 0.5387], ["Al", 0.2982, 0.0136, 0.8302], ["O", 0.7639, 0.9055, 0.2706], ["Al", 0.6494, 0.9545, 0.1681], ["Al", 0.8067, 0.444, 0.3355], ["O", 0.536, 0.3936, 0.3362], ["Al", 0.0271, 0.9616, 0.8574], ["N", 0.3193, 0.7738, 0.3282], ["Al", 0.9464, 0.9164, 0.4778], ["O", 0.1402, 0.5791, 0.3673], ["O", 0.4032, 0.2776, 0.1389], ["N", 0.3773, 0.775, 0.0601], ["O", 0.9259, 0.5347, 0.3665], ["Al", 0.479, 0.6311, 0.5795], ["O", 0.1916, 0.4213, 0.0702], ["O", 0.5833, 0.6817, 0.9604], ["Al", 0.3359, 0.3754, 0.0399], ["O", 0.1731, 0.6757, 0.1332], ["O", 0.8367, 0.7143, 0.5555], ["O", 0.9924, 0.5376, 0.1305], ["N", 0.6968, 0.9837, 0.6919], ["Al", 0.4263, 0.9043, 0.9902], ["O", 0.195, 0.1786, 0.3903], ["O", 0.0833, 0.9739, 0.4447], ["N", 0.0312, 0.5972, 0.6569], ["Al", 0.3134, 0.2255, 0.2633], ["O", 0.9495, 0.7973, 0.3789], ["O", 0.7728, 0.6229, 0.7628], ["Al", 0.843, 0.5599, 0.1221], ["O", 0.9336, 0.8366, 0.8756], ["Sc", 0.6939, 0.8419, 0.5414], ["O", 0.0452, 0.2716, 0.9973], ["N", 0.4225, 0.4922, 0.9847], ["Al", 0.5329, 0.3496, 0.6222], ["O", 0.3263, 0.5635, 0.5275], ["N", 0.3227, 0.0335, 0.9884], ["Al", 0.2722, 0.4362, 0.5996], ["Al", 0.6366, 0.0897, 0.5853], ["N", 0.9588, 0.0593, 0.2578], ["O", 0.3034, 0.1385, 0.733], ["N", 0.8055, 0.0041, 0.4799], ["N", 0.9661, 0.9029, 0.6422]]}, "structure_after_r2scan": {"lattice_angstrom": [[11.622, 0.155, 0.021], [0.155, 11.463, -0.013], [0.021, -0.013, 11.443]], "sites_fractional": [["Al", 0.579, 0.5432, 0.3302], ["Sc", 0.146, 0.3761, 0.8718], ["Al", 0.6462, 0.329, 0.8704], ["O", 0.4446, 0.6194, 0.7525], ["O", 0.2853, 0.3689, 0.3306], ["O", 0.4036, 0.7711, 0.6001], ["Al", 0.411, 0.4865, 0.8202], ["O", 0.1007, 0.5573, 0.901], ["N", 0.1776, 0.9456, 0.2274], ["O", 0.7888, 0.6695, 0.2192], ["Al", 0.5418, 0.9978, 0.7569], ["Al", 0.8585, 0.7942, 0.2592], ["O", 0.7287, 0.8743, 0.053], ["N", 0.4235, 0.9, 0.8171], ["Al", 0.4797, 0.7787, 0.3366], ["Al", 0.2026, 0.0419, 0.0886], ["Al", 0.1057, 0.308, 0.1358], ["O", 0.9548, 0.1046, 0.8367], ["Sc", 0.9057, 0.7289, 0.7161], ["O", 0.7709, 0.4359, 0.1804], ["Al", 0.905, 0.2358, 0.7642], ["Al", 0.2564, 0.655, 0.4231], ["N", 0.2566, 0.4677, 0.7557], ["Al", 0.7979, 0.2777, 0.5398], ["N", 0.0514, 0.3503, 0.2759], ["O", 0.708, 0.525, 0.4058], ["O", 0.1577, 0.7624, 0.4894], ["O", 0.1586, 0.9647, 0.7872], ["Sc", 0.6496, 0.7238, 0.12], ["N", 0.676, 0.1141, 0.2334], ["N", 0.0595, 0.0127, 0.022], ["Al", 0.8039, 0.0463, 0.3192], ["N", 0.2906, 0.9645, 0.5123], ["Sc", 0.3421, 0.1312, 0.5474], ["O", 0.6178, 0.7043, 0.6015], ["Al", 0.1195, 0.5733, 0.0503], ["O", 0.2212, 0.7399, 0.7484], ["N", 0.5487, 0.5864, 0.1755], ["O", 0.5045, 0.125, 0.8481], ["O", 0.8479, 0.1657, 0.0518], ["O", 0.6159, 0.2608, 0.0178], ["Al", 0.7208, 0.1934, 0.106], ["Al", 0.4346, 0.9088, 0.5432], ["O", 0.5673, 0.4914, 0.5888], ["Sc", 0.7289, 0.567, 0.5867], ["Al", 0.8571, 0.8079, 0.0044], ["Al", 0.0042, 0.4384, 0.6327], ["Al", 0.4107, 0.3515, 0.4122], ["N", 0.6422, 0.2402, 0.5496], ["Al", 0.1567, 0.604, 0.7606], ["Al", 0.4029, 0.2354, 0.7955], ["Al", 0.9751, 0.1455, 0.9874], ["O", 0.533, 0.9952, 0.0611], ["O", 0.2032, 0.183, 0.1633], ["Sc", 0.1501, 0.8883, 0.6224], ["Sc", 0.0034, 0.6609, 0.4749], ["O", 0.8801, 0.1723, 0.6256], ["O", 0.5444, 0.8717, 0.442], ["Al", 0.7002, 0.6072, 0.893], ["O", 0.6727, 0.4651, 0.9415], ["O", 0.4324, 0.195, 0.3645], ["Al", 0.4533, 0.6411, 0.0393], ["Al", 0.0425, 0.5068, 0.2778], ["O", 0.8097, 0.6531, 0.9991], ["O", 0.8608, 0.4113, 0.5839], ["O", 0.9431, 0.8222, 0.1324], ["Al", 0.0998, 0.0726, 0.3353], ["Al", 0.3735, 0.759, 0.7515], ["N", 0.3855, 0.3228, 0.5654], ["Al", 0.2195, 0.8844, 0.3926], ["Al", 0.1488, 0.3293, 0.3958], ["N", 0.5095, 0.3528, 0.7826], ["O", 0.3143, 0.2856, 0.9173], ["O", 0.5581, 0.8346, 0.2185], ["O", 0.771, 0.2817, 0.808], ["Sc", 0.4597, 0.1441, 0.0191], ["O", 0.5016, 0.6441, 0.4125], ["Al", 0.8448, 0.0164, 0.648], ["O", 0.0172, 0.3404, 0.7554], ["Al", 0.02, 0.9483, 0.1651], ["Al", 0.2653, 0.7847, 0.1729], ["N", 0.4939, 0.044, 0.6048], ["Sc", 0.6176, 0.2352, 0.3626], ["Sc", 0.5785, 0.4361, 0.0906], ["O", 0.7922, 0.2924, 0.3835], ["O", 0.1312, 0.3885, 0.5403], ["Al", 0.2957, 0.0153, 0.8268], ["O", 0.7564, 0.9057, 0.2749], ["Al", 0.6436, 0.955, 0.1685], ["Al", 0.8131, 0.4382, 0.336], ["O", 0.5347, 0.3936, 0.334], ["Al", 0.0288, 0.9623, 0.866], ["N", 0.3201, 0.7688, 0.3259], ["Al", 0.9441, 0.9317, 0.4669], ["O", 0.1387, 0.5799, 0.3657], ["O", 0.404, 0.2798, 0.1385], ["N", 0.3728, 0.776, 0.0568], ["O", 0.9254, 0.5357, 0.3696], ["Al", 0.4814, 0.6294, 0.579], ["O", 0.1922, 0.4261, 0.0711], ["O", 0.5829, 0.685, 0.9585], ["Al", 0.3359, 0.3788, 0.0394], ["O", 0.1672, 0.6833, 0.1318], ["O", 0.8345, 0.7085, 0.5539], ["O", 0.9923, 0.5401, 0.1309], ["N", 0.696, 0.977, 0.6952], ["Al", 0.4235, 0.9041, 0.9869], ["O", 0.1971, 0.1781, 0.391], ["O", 0.0881, 0.9761, 0.4555], ["N", 0.03, 0.5974, 0.657], ["Al", 0.3162, 0.2265, 0.263], ["O", 0.9461, 0.8023, 0.3799], ["O", 0.7741, 0.6221, 0.7631], ["Al", 0.8427, 0.5592, 0.1233], ["O", 0.9356, 0.8388, 0.877], ["Sc", 0.6947, 0.8348, 0.5372], ["O", 0.052, 0.2738, 0.9968], ["N", 0.4236, 0.4938, 0.9858], ["Al", 0.5358, 0.3473, 0.6219], ["O", 0.3277, 0.5594, 0.5234], ["N", 0.3193, 0.0344, 0.9866], ["Al", 0.2732, 0.4359, 0.5999], ["Al", 0.6442, 0.0801, 0.5757], ["N", 0.956, 0.0448, 0.28], ["O", 0.304, 0.1406, 0.7296], ["N", 0.7893, 0.0128, 0.4823], ["N", 0.9606, 0.9009, 0.6331]]}, "run_times": ["r²SCAN and HSE06 on the channel's crystal in our DFT code (4 atoms): 11 s on 16 vCPUs (Intel Xeon).", "melt, quench and vibrations of the glass with PET-MAD, 6 runs (127 atoms): 2,726 to 3,466 s each on 4 vCPUs (AMD EPYC).", "r²SCAN relaxation of the glass in our DFT code, 6 runs (127 atoms): 170 to 368 s each on 16 vCPUs (Intel Xeon).", "levels of the glass in our DFT code, once with HSE06 and twice with dielectric-dependent PBE0, 6 runs (127 atoms): 301 to 495 s each on 16 vCPUs (Intel Xeon).", "melt and quench of the insulator on the channel with PET-MAD, 10 runs (314 atoms): 1,390 to 2,161 s each on 16 vCPUs (AMD EPYC).", "r²SCAN relaxation of the stack in our DFT code, 10 runs (404 atoms): 426 to 884 s each on 16 vCPUs (Intel Xeon)."]}